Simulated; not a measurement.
{"formula": "LuS", "space_group": "Fm-3m", "property": "relaxed structure and formation energy", "method": {"name": "r²SCAN", "program": "dft", "known_error": "On compounds other than oxides and halides in our tests, it missed measured formation enthalpies by 0.06 eV per atom and volumes by 1.6% on average. Its competing phases and elements may have used any of our builds. Put on one zero, their energies agreed within 0.13 meV per atom in nine of ten, but about one magnetic run in fifty ended in another state."}, "notes": ["A learned potential took the relaxation's first steps, and DFT finished it. No distortion of lower symmetry was looked for, except any that an order of spins or orbitals brings, so the crystal may be unstable against one.", "The hull is built from a list of measured and predicted phases of these elements, in the same method. Most of those were relaxed by a learned potential and then loosely by DFT, which in a few left the potential's cell as it was.", "The states at the Fermi level are averaged over about 0.1 eV.", "The formation energy is relative to hcp Lu (ferromagnetic in r²SCAN, unlike the real metal; the moments lower that metal by about 25 meV per Lu atom) and orthorhombic S₈."], "values": {"formation_energy_eV_per_atom": -2.068, "energy_above_hull_meV_per_atom": 0, "cohesive_energy_eV_per_atom": 5.71, "band_gap_eV": 0.0, "states_at_fermi_level_per_eV_per_atom": 0.41, "unenhanced_sommerfeld_coefficient_mJ_per_K2_per_mol_of_atoms": 0.96, "density_g_per_cm3": 8.92, "volume_Å3_per_atom": 19.26, "magnetic_order": "none", "dimensions_of_bonding": 3, "is_polar": false, "nearest_neighbours_Å": {"Lu–S": 2.68}, "neighbours": {"Lu": "6 S at 2.68 Å [LuS₆ octahedron]", "S": "6 Lu at 2.68 Å"}, "shortest_distances_of_other_pairs_Å": {"Lu–Lu": 3.79}, "lowest_mixture_of_other_formulas": [{"formula": "Lu5S6", "space_group": "C2/m", "share_of_atoms": 0.917, "formation_energy_eV_per_atom": -2.239, "structure_is_by_analogy": true}, {"formula": "Lu", "share_of_atoms": 0.083}], "energy_above_that_mixture_meV_per_atom": -16}, "measured": ["Measured at an unlisted temperature: a = 5.348 Å (Inorganic Materials (USSR) 27, 2156, 1991; COD 1537658). The relaxed volume is 0.7% larger.", "The measured enthalpy of formation is −2.159 ± 0.067 eV per atom, at 298 K, by Knudsen effusion, taken here to be of the form with space group Fm-3m (Franzen and Hariharan, The Journal of Chemical Physics, 1979).", "A measured enthalpy of formation is usually for about 298 K, and from the elements in their standard states. It includes zero-point motion and the heat that the compound and its elements take up from 0 K, which a calculated formation energy leaves out.", "Measured: formation enthalpy -416.6 kJ/mol (powder, 298 K, Knudsen effusion mass spectrometry with Gibbs-Duhem integration).", "Measured: volume 18.82 Å³/atom (diffraction).", "Measured: volume 19.21 Å³/atom (diffraction).", "Measured: volume 18.85 Å³/atom (diffraction)."], "structure": {"cell": {"a": 5.361}, "sites": [["Lu", "4a", 0, 0, 0], ["S", "4b", 0.5, 0.5, 0.5]], "relaxed_in": "r²SCAN", "before_relaxation": {"source": "a measured one from the Crystallography Open Database", "space_group": "Fm-3m", "cell": {"a": 5.348}, "sites": [["Lu", "4a", 0, 0, 0], ["S", "4b", 0.5, 0.5, 0.5]]}}, "notes_on_the_results": {"notes": ["Through its 6 S, Lu shares edges with 12 Lu, and corners with 6 Lu (Lu–S–Lu 180°).", "Learned potentials relaxed some other structures of this formula and put them higher, and DFT didn't calculate them. The nearest is in space group P-6m2, and is estimated to lie about 100 meV per atom higher.", "The relaxed crystal is itself among the listed phases, one from the Materials Project, and the Materials Project or the COD lists a sample in its space group.", "No lower state came from starting with parallel spins."]}, "run_times": {"relaxation_and_ground_state": ["r²SCAN single point, 4 runs (2 atoms): from 4 s (11×11×11 k-mesh, light settings) to 5 s (11×11×11 k-mesh, spin-polarised, light settings) on 4 vCPUs (AMD EPYC), summing to 19 s.", "r²SCAN relaxation, 2 runs (2 atoms, 4 steps): 5 s (13×13×13 k-mesh) and 7 s (5,488 k-points) on 4 vCPUs (AMD EPYC).", "r²SCAN single point with band energies (2 atoms, 11×11×11 k-mesh, bands at 177 k-points): 5 s on 4 vCPUs (AMD EPYC).", "Together these used 2.4 vCPU-minutes."]}}